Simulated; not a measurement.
{"formula": "Ce3ON2", "space_group": "Immm", "property": "magnetic ground state among collinear orders", "method": {"name": "r²SCAN", "program": "dft", "known_error": "On compounds of Ce, Yb and the actinides in our tests, it told rightly whether a magnet has a net moment or is an antiferromagnet in 29 of 41, and gave moments to 30 of 43 that have no magnetic order. Its competing phases and elements may have used any of our builds. Put on one zero, their energies agreed within 0.13 meV per atom in nine of ten, but about one magnetic run in fifty ended in another state."}, "notes": ["The moments are spins alone, and a site's is that within a sphere whose radius is about 0.4 of its atom's shortest bond.", "A label such as Ce1 counts that element's sites, in the structure's order.", "r²SCAN leaves the 4f electron of trivalent Ce at the Fermi level, which can make an insulator a metal. A partly filled 4f shell has several states in r²SCAN, and a calculation can end in one that is up to 0.1 eV per atom above the lowest.", "r²SCAN can give a metal moments that are too large, or that the real one lacks, and can choose the wrong order.", "The moment on Ce is the spin alone, without the orbital moment, which opposes the spin and is usually larger."], "caution": "Some of these results are doubtful; see the notes after them.", "structure": {"cell": {"a": 3.584, "b": 5.059, "c": 10.753}, "sites": [["Ce", "2a", 0, 0, 0], ["Ce", "4i", 0, 0, 0.3306], ["O", "2d", 0.5, 0, 0.5], ["N", "4j", 0.5, 0, 0.1682]], "relaxed_in": "r²SCAN", "starting_structure": "a calculated one from the Alexandria database"}, "values": {"magnetic_order": "antiferromagnetic", "kind_of_order_is_decided_in_this_method": true, "net_moment_μB_per_formula_unit": 0.0, "site_moments_μB": {"Ce1": [0.67, -0.67], "Ce2": [0.64, -0.64]}, "list_of_orders": [{"order": "the ground state's order (spins opposed in half of the Ce2–Ce2 pairs at 3.56 Å, all of the Ce1–Ce2 pairs at 3.56 Å, all of the Ce1–Ce1 pairs at 3.58 Å, all of the Ce2–Ce2 pairs at 3.58 Å, half of the Ce1–Ce2 pairs at 3.60 Å, none at 5.05 Å, none of the Ce1–Ce1 pairs at 5.07 Å and none of the Ce2–Ce2 pairs at 5.07 Å)", "energy_meV_per_magnetic_atom": -9.8}, {"order": "spins opposed in all of the Ce2–Ce2 pairs at 3.56 Å, none of the Ce1–Ce2 pairs at 3.56 Å, none of the Ce1–Ce1 pairs at 3.58 Å, none of the Ce2–Ce2 pairs at 3.58 Å, all of the Ce1–Ce2 pairs at 3.60 Å, none at 5.05 Å, none of the Ce1–Ce1 pairs at 5.07 Å and none of the Ce2–Ce2 pairs at 5.07 Å", "energy_meV_per_magnetic_atom": -8.5}, {"order": "spins opposed in half of the Ce2–Ce2 pairs at 3.56 Å, none of the Ce1–Ce2 pairs at 3.56 Å, all of the Ce1–Ce1 pairs at 3.58 Å, all of the Ce2–Ce2 pairs at 3.58 Å, half of the Ce1–Ce2 pairs at 3.60 Å, all at 5.05 Å, none of the Ce1–Ce1 pairs at 5.07 Å and none of the Ce2–Ce2 pairs at 5.07 Å", "energy_meV_per_magnetic_atom": -3.8}, {"order": "spins opposed in none of the Ce2–Ce2 pairs at 3.56 Å, all of the Ce1–Ce2 pairs at 3.56 Å, none of the Ce1–Ce1 pairs at 3.58 Å, none of the Ce2–Ce2 pairs at 3.58 Å, all of the Ce1–Ce2 pairs at 3.60 Å, all at 5.05 Å, none of the Ce1–Ce1 pairs at 5.07 Å and none of the Ce2–Ce2 pairs at 5.07 Å", "energy_meV_per_magnetic_atom": 0}, {"order": "spins opposed in half of the Ce2–Ce2 pairs at 3.56 Å, all of the Ce1–Ce2 pairs at 3.56 Å, none of the Ce1–Ce1 pairs at 3.58 Å, none of the Ce2–Ce2 pairs at 3.58 Å, half of the Ce1–Ce2 pairs at 3.60 Å, all at 5.05 Å, all of the Ce1–Ce1 pairs at 5.07 Å and all of the Ce2–Ce2 pairs at 5.07 Å", "energy_meV_per_magnetic_atom": 12.4}]}, "ground_state": {"method": "r²SCAN", "program": "dft", "energy_above_hull_meV_per_atom": 0}, "notes_on_the_results": {"notes": ["By their coarse meshes of k-points, the list's energies can be several meV off.", "Spins are opposed in half of the Ce2–Ce2 pairs at 3.55 Å and in all of the Ce1–Ce2 pairs at 3.56 Å. The spins form alternating (101) layers, 1.2 Å apart. The pairs that O or N bridges at over 140° are Ce–N–Ce at 5.05 Å (179°), all parallel; and Ce–O–Ce at 5.06 Å (180°) and 5.11 Å (180°), all parallel.", "This is the lowest state found from 13 collinear starts. The list's distances and energies, per Ce, are from rougher runs with fewer k-points, on the structure relaxed from parallel spins. With the two compared states relaxed and with the full k-points, this state lies 10.4 meV per Ce below the state that parallel spins led to. Some spins of a parallel start turned over by themselves, so there is no relaxed parallel state to compare with. The list leaves out further states, from +0.2 up."]}}